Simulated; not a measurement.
{"formula": "V5Mo2Al2", "space_group": "P-1", "property": "orbital make-up of the electronic states", "method": {"name": "r²SCAN, with Löwdin's projections of the states", "program": "our DFT code", "known_error": "In our tests on 61 crystals, our DFT code and VASP agreed within 0.05 eV on a centre and 1 point on a share nine times in ten, but another choice of orbitals often changes a share by 10 to 60% of itself, and typically moves a centre by 0.1 eV, or by 0.3 for an early metal's d and 0.7 for a metal's p."}, "notes": ["Our DFT code projects the states on free atoms' orbitals, made orthogonal by Löwdin's method, and our own script averages over energy, so counts and shares are approximate.", "A shell's centre is the mean energy of the middle 80% of its filled states, over all its element's atoms, and its marks are the means around their 10% and 90% points. Its count includes its share of the bonds, so a formally empty shell has one too.", "Energies are from the Fermi level, and states are counted down to −17 eV. A shell may have gaps between its marks, so its centre is a mean and needn't be a level. Weight in a distant band can pull a mark far out, and the centre too.", "Densities of states are of both spins, and are converged to about 5%, except beside narrow peaks and in dips. Those at the Fermi level are averaged over about 0.1 eV, so beside a steep edge they take in its tail.", "The rest of the states lies in shells that aren't named, such as most elements' outer s, or in no orbital, as between the atoms. Most metals' empty p shells aren't projected on, so their neighbours' counts and shares take in part of that weight."], "caution": "The crystal's structure or ground state is in some doubt; see the notes after the results.", "structure": {"cell": {"a": 2.618, "b": 6.666, "c": 7.534, "alpha": 78.64, "beta": 88.09, "gamma": 81.77}, "sites": [["V", "1a", 0, 0, 0], ["V", "2i", 0.128, 0.6665, 0.5564], ["V", "2i", 0.2174, 0.3324, 0.1087], ["Mo", "2i", 0.4339, 0.6641, 0.2218], ["Al", "2i", 0.3694, 0.9976, 0.6722]], "relaxed_in": "r²SCAN", "starting_structure": "a calculated one from the Alexandria database"}, "values": {"filled_shells": {"V 3d": {"electrons_per_atom": 3.9, "centre_eV": -1.47, "lower_mark_eV": -3.4, "upper_mark_eV": -0.3}, "Mo 4d": {"electrons_per_atom": 5.4, "centre_eV": -2.41, "lower_mark_eV": -4.0, "upper_mark_eV": -0.8}, "Al 3p": {"electrons_per_atom": 2.5, "centre_eV": -3.38, "lower_mark_eV": -6.8, "upper_mark_eV": -0.8}}, "states_at_the_fermi_level_per_eV_per_atom": 0.82, "mean_states_per_eV_per_atom_in_ranges_from_the_fermi_level": {"−1.5 to 0 eV": 1.17, "−0.3 to 0 eV": 0.96, "0 to 0.3 eV": 0.71, "0 to 1.5 eV": 0.72}, "shares_at_the_fermi_level_percent": {"V 3d": 70, "Mo 4d": 13, "Al 3p": 5, "the rest": 12}, "states_at_the_fermi_level_per_eV_per_atom_of_its_element": {"V 3d": 1.04, "Mo 4d": 0.47, "Al 3p": 0.19}}, "ground_state": {"method": "r²SCAN", "program": "our DFT code", "energy_above_hull_meV_per_atom": 113, "magnetic_order": "antiferromagnetic", "kind_of_order_is_decided_in_this_method": false}, "notes_on_the_results": {"notes": ["Within 1.5 eV of the Fermi level the density of states, per eV and atom and averaged over about 0.1 eV, is highest (1.34) at −0.50 eV. Within 1.5 eV of the Fermi level it is lowest (0.62) at +0.55 eV.", "The remaining notes are on the crystal's structure and ground state.", "The magnetic order is undecided, since the lowest states are too close to rank with confidence. Only some starts reach its moments, and DFT often gives such a metal moments that the real one lacks, so this one's may not be real."]}, "run_times": {"this_property": ["Our DFT code, r²SCAN single point with density of states (18 atoms, 210 k-points, 1,260-point k-mesh for the density of states, spin-polarised): 3.3 min on 16 vCPUs (AMD EPYC)."]}}